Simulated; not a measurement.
{"formula": "Ni3(BO3)2", "space_group": "Pnnm", "property": "the electronic and static permittivities, Born charges and optical vibrations at Γ", "method": {"name": "the dielectric response, starting from the crystal as relaxed in r²SCAN+rVV10", "program": "our DFT code", "run_in": "r²SCAN+rVV10, with HSE06's ε∞", "as_run": ["Our DFT code calculated the vibrations at Γ and the Born charges in r²SCAN+rVV10, from the forces and the Berry phases with atoms moved, for the relaxed crystal, in its magnetic order and averaged over that order's domains. Perturbation theory here doesn't take that functional with spin, so the electronic permittivity is HSE06's, on the same structure. In our tests HSE06's electronic permittivity was 5% below the measured one in MnO, and 7 to 25% below PBEsol+U's in four oxides."], "by_quantity": ["birefringence: HSE06, on the structure from r²SCAN+rVV10, of the electrons alone, at long wavelengths; in size", "electronic permittivity: HSE06, on the structure from r²SCAN+rVV10", "refractive index: HSE06, on the structure from r²SCAN+rVV10, of the electrons alone, at long wavelengths"], "in_general": "Perturbation theory gives the electronic permittivity and, except in most magnets, the Born charges. Where it can't take the ground state's functional, another stands in. Harmonic vibrations give the ions' part. Against measurements, r²SCAN's electronic permittivity was typically 5% off (HSE06's 2%), at worst 31% high or 66% low, and the top frequency 3%. Across 120 crystals, r²SCAN's static permittivity was typically 4% off below 20, and 21% above. Our DFT code gives the electrons' response and force constants. A repeat uses VASP. Our own scripts take slopes where runs give only forces or Berry phases, impose symmetry and sum rules, find the modes, and apply Gonze and Lee's formulas."}, "notes": ["Our DFT code calculated the vibrations at Γ and the Born charges in r²SCAN+rVV10, from the forces and the Berry phases with atoms moved, for the relaxed crystal, in its magnetic order and averaged over that order's domains. Perturbation theory here doesn't take that functional with spin, so the electronic permittivity is HSE06's, on the same structure. In our tests HSE06's electronic permittivity was 5% below the measured one in MnO, and 7 to 25% below PBEsol+U's in four oxides."], "values": {"electronic_permittivity": "3.63 (in HSE06, on the structure from r²SCAN+rVV10)", "static_permittivity": 7.1, "refractive_index": "1.904 (in HSE06, on the structure from r²SCAN+rVV10)", "birefringence": "0.057 (in HSE06, on the structure from r²SCAN+rVV10)", "lowest_optical_vibration_at_Γ_in_cm⁻¹": "132 (in r²SCAN+rVV10)", "highest_vibration_at_Γ_without_the_longitudinal_shift_in_cm⁻¹": "1279 (in r²SCAN+rVV10)", "highest_vibration_at_Γ_with_the_longitudinal_shift_in_cm⁻¹": 1416}, "structure": {"cell": {"a": 4.44, "b": 5.375, "c": 8.247}, "sites": [["Ni", "2a", 0, 0, 0], ["Ni", "4f", 0, 0.5, 0.1834], ["B", "4g", 0.4577, 0.254, 0], ["O", "4g", 0.2452, 0.6759, 0], ["O", "8h", 0.2018, 0.7017, 0.3587]], "relaxed_in": "r²SCAN+rVV10", "starting_structure": "a measured one from the Crystallography Open Database"}, "notes_on_the_results": {"notes": ["Electronic permittivity ε∞, with the ions held: 3.75 along a, 3.60 along b and 3.53 along c, with a mean of 3.63. Well below the gap and above the vibrations, the mean gives a refractive index of 1.904, and the birefringence is 0.057.", "Born charges in e, as means over directions: Ni1 +1.93 (principal values +1.31, +1.98 and +2.49), Ni2 +2.13 (principal values +1.93, +2.15 and +2.30), B +2.31 (principal values +1.26, +2.34 and +3.34), O1 −1.89 (principal values −2.69, −1.72 and −1.27), O2 −1.76 (principal values −2.13, −1.67 and −1.47).", "Static permittivity, with the ions free and the cell held: 7.55 along a, 7.37 along b and 6.35 along c, with a mean of 7.09. Of the 3.46 that the ions add to the mean, 0.59 comes from the vibration at 374 cm⁻¹ (kinetic energy 51% Ni and 43% O), 0.56 from that at 333 cm⁻¹ (50% O, 35% Ni and 16% B) and 0.50 from that at 344 cm⁻¹ (68% O and 25% Ni). The lowest vibration that adds 0.1 or more is at 258 cm⁻¹ (89% Ni), and adds 0.15. The polar vibrations' mean frequency, weighted by what each adds and taken over inverse squares, is 396 cm⁻¹. That leaves out those under 258 cm⁻¹, which together add only 0.09.", "Optical vibrations at Γ, without the longitudinal shift, run from 132 to 1279 cm⁻¹, and number 63. The lowest one's kinetic energy is 57% Ni and 36% O, and the highest one's 74% B and 26% O. With the field that a long polar wave brings, the highest frequency in any direction is 1416 cm⁻¹.", "For comparison, the crystal was relaxed again and calculated wholly in PBEsol, with a U of 6.2 eV on Ni, without dispersion forces. Its volume there is 1.8% larger. That gives a mean electronic permittivity of 3.99 and a static one of 7.82, with the lowest vibration at 129 cm⁻¹."]}, "run_times": {"this_calculation": ["Our DFT code, r²SCAN+rVV10 finite-difference Γ-point phonons with their ground state (44 atoms, 45 k-points, spin-polarised): 2.6 h on 16 vCPUs (AMD EPYC).", "Our DFT code, r²SCAN+rVV10 single point with Berry-phase polarisation, 34 runs (44 atoms, 72 k-points, spin-polarised): 4.2 to 11 min each on 16 vCPUs, summing to 3.5 h.", "Our DFT code, HSE06 single point (44 atoms, 12 k-points, spin-polarised): 9.6 min on 16 vCPUs (Intel Xeon).", "Our DFT code, HSE06 DFPT permittivity and Born charges with their ground state (44 atoms, 12 k-points, spin-polarised): 43 min on 32 vCPUs (Intel Xeon).", "Our DFT code, PBEsol+U single point (44 atoms, 24 k-points, spin-polarised): 74 s on 4 vCPUs (Intel Xeon).", "Our DFT code, PBEsol+U single point (44 atoms, 120 k-points, spin-polarised): 40 s on 16 vCPUs (AMD EPYC).", "Our DFT code, PBEsol+U relaxation (44 atoms, 24 k-points, spin-polarised, 6 steps): 50 s on 16 vCPUs (AMD EPYC).", "Our DFT code, PBEsol+U single point with band energies, 3 runs (44 atoms, 120 k-points, spin-polarised): from 47 s (bands at 15 k-points) to 66 s (bands at 71 k-points) on 16 vCPUs (AMD EPYC), summing to 2.9 min.", "Our DFT code, PBEsol+U DFPT Γ-point phonons, permittivity and Born charges with their ground state (44 atoms, 24 k-points, 96-point k-mesh for the field's response in a reduced basis, spin-polarised): 81 min on 16 vCPUs (AMD EPYC).", "Together these used 146 vCPU-hours."]}}